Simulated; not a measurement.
{"property": "XPS core-level shifts at a defect", "host": "rhombohedral LaAlO₃", "formula": "LaAlO3", "space_group": "R-3c", "defect": "Mg on a site of Al next to a vacancy of Al", "symbol": "Mg_Al–v_Al(-2)", "charge": -2, "series": ["Core-level shifts of Mg in rhombohedral LaAlO₃", "Core-level shifts of the host's atoms around a guest on a site of Al next to a vacancy of Al in rhombohedral LaAlO₃"], "method": "Every value is calculated by DFT, and not measured, in the plane-wave PAW program VASP 6.6.1. The cell has 160 sites, on a lattice from r²SCAN in our DFT code, with one mean-value k-point, a cutoff of 410 eV and the PAW files Al_GW, La, Mg_GW and O. The start is the lowest state of this charge in an earlier search of many sites, shapes and spins, in r²SCAN and HSE06. Its relaxation is in the meta-GGA r²SCAN, as a closed shell. That state's bonds, charges and core levels are used to choose at most three atoms, within 5.5 Å of the defect. On that structure, r²SCAN, the screened hybrid HSE06 and the GGA PBEsol give each one's binding energy as the difference of two total energies (ΔSCF), without and with a whole core hole. Its electron leaves the cell, the valence electrons relax, and the atoms and the other core electrons are held. The hole has no spin, and there is no spin–orbit coupling. Such an energy holds a constant of the PAW file, so only its shift is given, from a reference in the same supercell. Our own code aligns each cell with the perfect one by its far atoms' core levels, and takes out the potential of a charged defect's images, as Kumagai and Oba's point charges (Phys. Rev. B 89, 195205) in the crystal's calculated static permittivity. Bader charges are from critic2, with the smooth valence density summed in the whole density's basins, so they can differ from all-electron ones. The warm-ups start from neutral atoms' density, which in a charged cell draws a harmless warning from VASP's mixer (BRMIX).", "definitions": "A positive shift is to a higher binding energy. It's that between two peaks of one sample, with one Fermi level, in the limit of few defects. A defect that moves the Fermi level also moves all the peaks together, which isn't counted. A charged defect's own potential is counted, with no screening by free carriers or by a nearby defect of the other sign. The initial-state part is from the Kohn–Sham core level in the ground state, and the screening part is the rest, which is negative where the electrons screen the hole better than at the reference. The final state is the one that an SCF with a closed shell reached, and there are no satellites, widths or intensities. Few atoms lie beside a dilute defect, so a shift doesn't show that its peak could be seen. A small v is a vacancy.", "lab_check": "This method missed its lab check, whose mark was a mean miss of 25%. On 36 shifts of a host's atom with one or two known bonds changed, r²SCAN's mean miss was 0.63 eV, or 56% of the measured shifts' mean size (59% in HSE06 and 52% in PBEsol). Of the 34 that were measured at 0.3 eV or more, it gave 33 the right sign and 1 almost no shift, but it gave the smaller shift of Si–H in silicon the wrong sign. All are lines of O, C, Si, Ge or As, so no metal's line was checked, and none was measured at a lone defect in a bulk crystal. They are of the same bond at a surface, at an interface or in a film, where its strain, screening and charge differ. Our shift was too large in 13 of the 14 where our defect was charged (mostly O–H), and too small in 15 of the 22 where it was neutral. On 6 shifts between two forms of a guest, mostly in heavily doped or implanted samples, r²SCAN's mean miss was 2.55 eV (89%), with every sign right. Most of that miss is from two shifts in SiO₂ between forms of opposite charge, which it made about 2.5 times too large.", "known_error": "In our tests in r²SCAN, a cell about twice as large moved 35 shifts at 16 charged defects by a mean 0.02 eV (1.5% of their mean size) and at most 0.08, and 12 shifts at 6 neutral ones by a mean 0.04 eV (6%) and at most 0.15, at a deep defect in silicon. A cutoff of 600 eV with harder PAW files for the light elements moved 20 shifts by a mean 0.01 eV (0.7%). Like atoms' core levels in the perfect cells differ by up to 0.04 eV, and mostly by under 0.01, so a shift of under 0.1 eV means little. Searching 61 defects again, with three times the random moves, found a lower state at 7 of their 183 stable charges (4%).", "notes": ["In our test on one pair of gas molecules, the frozen core of this PAW file for Mg made the Mg 2p shift 13% larger than all-electron ΔSCF's in PySCF."], "lines": [{"line": "Mg 2p", "atom": "Mg1", "which": "the defect's own Mg", "neighbours_in_r²SCAN": "5 O at 1.94 to 1.99 Å", "Bader_charge_in_r²SCAN_e": 1.65, "against": "the line of Mg_Al(-1) in the same crystal", "shift_eV": {"r²SCAN": 0.58, "HSE06": 0.6, "PBEsol": 0.55}, "agreement_between_methods": "The three methods agree on the sign. They span 0.05 eV, or 9% of their mean size.", "parts_in_r²SCAN_eV": {"initial_state": 0.58, "screening": 0.0}, "alignment_and_images_included_in_r²SCAN_eV": -0.16, "reference_sites_in_r²SCAN": [{"neighbours": "6 O at 2.00 Å", "Bader_charge_e": 1.66}]}, {"line": "O 1s", "atom": "O2", "which": "the O whose bonds the defect changes most, or one of several such, which is on or near a site of its own, 1.6 Å from the nearest part of the defect", "neighbours_in_r²SCAN": "1 O at 1.49 Å and 3 La at 2.32 to 3.21 Å", "Bader_charge_in_r²SCAN_e": -0.71, "against": "the line of O in the perfect crystal", "shift_eV": {"r²SCAN": 1.55, "HSE06": 1.66, "PBEsol": 1.43}, "agreement_between_methods": "The three methods agree on the sign. They span 0.23 eV, or 15% of their mean size.", "parts_in_r²SCAN_eV": {"initial_state": 1.8, "screening": -0.25}, "alignment_and_images_included_in_r²SCAN_eV": -0.32, "reference_sites_in_r²SCAN": [{"neighbours": "2 Al at 1.90 Å and 4 La at 2.52 to 2.85 Å", "Bader_charge_e": -1.55}]}, {"line": "O 1s", "atom": "O3", "which": "of the O at and around the defect, the one with the largest initial-state shift, which is on or near a site of its own, 1.8 Å from the nearest part of the defect", "neighbours_in_r²SCAN": "1 O at 1.49 Å, 1 Al at 2.09 Å and 4 La at 2.59 to 2.82 Å", "Bader_charge_in_r²SCAN_e": -0.82, "against": "the line of O in the perfect crystal", "shift_eV": {"r²SCAN": 1.93, "HSE06": 2.02, "PBEsol": 1.84}, "agreement_between_methods": "The three methods agree on the sign. They span 0.18 eV, or 9% of their mean size.", "parts_in_r²SCAN_eV": {"initial_state": 2.18, "screening": -0.25}, "alignment_and_images_included_in_r²SCAN_eV": -0.32, "reference_sites_in_r²SCAN": [{"neighbours": "2 Al at 1.90 Å and 4 La at 2.52 to 2.85 Å", "Bader_charge_e": -1.55}]}], "structure_in_r²SCAN": {"shape": "One Mg lies on a 6-fold site of Al, with 5 O at 1.94 to 1.99 Å. A 6-fold site of Al is empty, 3.84 Å from the Mg. Of the host's other atoms, these have drawn together: O–O from 2.68 to 1.49 Å.", "largest_force_eV_per_Å": 0.03, "triplet_above_the_closed_shell_at_this_structure_and_k_point_eV": 3.08, "nearest_and_most_shifted_atoms": {"columns": "atom, x, y and z (Å from the defect's middle), Bader charge (e), and initial-state shift (eV; La 3d, Mg 2p and O 1s) from its own site in the perfect crystal, or for one of the defect's own atoms from its reference", "rows": ["Mg1 1.363 0.795 -1.091 +1.65 +0.58", "O2 -0.485 0.499 0.730 -0.71 +1.80", "O3 -1.350 0.787 1.914 -0.82 +2.18", "O4 2.821 1.367 -2.239 -1.52 -0.38", "O5 1.533 2.384 0.046 -1.52 -0.58", "O6 -0.068 1.691 -2.129 -1.53 -0.30", "O7 2.518 -0.259 0.129 -1.52 -0.36", "O8 0.986 -0.887 -2.091 -1.53 -0.31", "O9 -2.718 -1.723 2.276 -1.45 -0.85", "O10 -1.138 -2.428 -0.116 -1.45 -0.86", "O11 0.223 -1.487 2.294 -1.46 -1.07", "O12 -2.969 -0.138 -0.121 -1.44 -0.96", "La13 -1.348 -3.681 2.095 +2.13 -0.24", "La14 -3.948 0.655 2.043 +2.15 -0.10", "La15 -1.346 -0.848 4.207 +2.14 -0.14", "La16 -1.460 -0.785 -2.041 +2.14 -0.18", "La17 -1.452 2.451 -0.068 +2.12 -0.66"]}, "references": {"Mg_Al(-1)": "One Mg lies on a 6-fold site of Al, with 6 O at 2.00 Å."}, "primitive_cell_Å": ["-2.6844 1.5498 4.3704", "-2.6844 -1.5498 -4.3704", "0.0000 -3.0997 4.3704"], "supercell_matrix": [[-1, 1, -1], [-1, 1, 3], [3, 1, -1]], "nearest_image_Å": 13.1}, "run_times": ["r²SCAN relaxation in VASP, with core levels and a triplet's single point, 2 runs (159 to 160 atoms): 1,585 to 2,083 s each on 16 vCPUs (AMD EPYC, Intel Xeon).", "r²SCAN relaxation of the perfect cell in VASP, with core levels (160 atoms): 335 s on 16 vCPUs (Intel Xeon).", "r²SCAN single point in VASP, and its Bader charges in critic2, 3 runs (159 to 160 atoms): 338 to 697 s each on 16 vCPUs (AMD EPYC, Intel Xeon).", "r²SCAN single points without a core hole and with each, in VASP, from a semilocal warm-up, 3 runs (159 to 160 atoms): 681 to 8,658 s each on 16 vCPUs (AMD EPYC, Intel Xeon).", "HSE06 single point without a core hole, in VASP, from a semilocal warm-up, 3 runs (159 to 160 atoms): 1,939 to 2,712 s each on 16 vCPUs (AMD EPYC).", "HSE06 single point with a core hole, in VASP, from a semilocal warm-up, 5 runs (159 to 160 atoms): 1,308 to 2,962 s each on 16 vCPUs (AMD EPYC, Intel Xeon).", "PBEsol single points without a core hole and with each, in VASP, from a semilocal warm-up, 3 runs (159 to 160 atoms): 439 to 2,233 s each on 16 vCPUs (AMD EPYC).", "PBEsol single point without a core hole, in VASP, from a semilocal warm-up (160 atoms): 353 s on 16 vCPUs (AMD EPYC)."]}